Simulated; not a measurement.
{"formula": "TlAgZrCl6", "space_group": "P-31c", "property": "band gap", "method": {"name": "HSE06, without phonons or spin–orbit coupling, but for the values that name the coupling", "program": "dft", "known_error": "In our tests on nine compounds of Cu with an early transition metal, HSE06 was usually too wide, by 0.3 eV on average, and in two such oxides of Ag it was within 0.25."}, "notes": ["HSE06's band edges were sought on its k-mesh, at points where the ground state's bands lie at or near their edges, and where its own levels pointed to a narrower gap. So a place that symmetry doesn't fix is usually taken from those bands, and is only rough.", "The change that spin–orbit coupling makes to the gap is from HSE06 made self-consistent with it.", "In our tests on five halides of Tl or Pb, HSE06's gap with the coupling was 0.4 to 1.0 eV narrower than the measured one.", "Coordinates of k are in the reciprocal axes of the conventional cell."], "structure": {"cell": {"a": 6.896, "c": 12.786}, "sites": [["Tl", "2b", 0, 0, 0], ["Ag", "2c", "1/3", "2/3", 0.25], ["Zr", "2d", "2/3", "1/3", 0.25], ["Cl", "12i", 0.0281, 0.3909, 0.6364]], "relaxed_in": "r²SCAN+rVV10", "starting_structure": "a calculated one from the Alexandria database"}, "values": {"band_gap_eV": 3.41, "gap_type": "indirect", "valence_top_at": "near k = (0.33, 0.33, 0.3)", "conduction_bottom_at": "M", "least_direct_gap_eV": 3.58, "least_direct_gap_at": "near k = (0.33, 0.33, 0.3)", "band_gap_with_spin_orbit_eV": 3.37, "least_direct_gap_with_spin_orbit_eV": 3.51}, "ground_state": {"method": "r²SCAN+rVV10", "program": "dft", "energy_above_hull_meV_per_atom": 42, "band_gap_eV": 2.48, "band_gap_with_spin_orbit_eV": 2.43, "magnetic_order": "none"}, "run_times": {"this_property": ["HSE06 single point with band energies, 2 runs (18 atoms): 24 s (12 k-points, bands at 1 k-point) and 78 s (32 k-points, bands at 2 k-points) on 16 vCPUs (Intel Xeon).", "HSE06+SOC single point with band energies (18 atoms, 12 k-points, bands at 1 k-point): 2.0 min on 32 vCPUs (Intel Xeon).", "Together these used 92 vCPU-minutes."]}}